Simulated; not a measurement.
{"formula": "GdPd2O4", "space_group": "I4_1/a", "property": "orbital make-up of the electronic states", "method": {"name": "r²SCAN, with Löwdin's projections of the states", "program": "our DFT code", "known_error": "In our tests on 61 crystals, our DFT code and VASP agreed within 0.05 eV on a centre and 1 point on a share nine times in ten, but another choice of orbitals often changes a share by 10 to 60% of itself, and typically moves a centre by 0.1 eV, or by 0.3 for an early metal's d and 0.7 for a metal's p."}, "notes": ["Our DFT code projects the states on free atoms' orbitals, made orthogonal by Löwdin's method, and our own script averages over energy, so counts and shares are approximate.", "A shell's centre is the mean energy of the middle 80% of its filled states, over all its element's atoms, and its marks are the means around their 10% and 90% points. Its count includes its share of the bonds, so a formally empty shell has one too.", "What a shell has below the lowest energy that is counted, as in the 2s bands of N, O and F, is left out, so its count can be short.", "r²SCAN puts Gd's filled 4f states about 3 eV too high, and its empty ones too low.", "Energies are from the Fermi level, and states are counted down to −12 eV. A shell may have gaps between its marks, so its centre is a mean and needn't be a level. Weight in a distant band can pull a mark far out, and the centre too.", "Densities of states are of both spins, and are converged to about 5%, except beside narrow peaks and in dips. Those at the Fermi level are averaged over about 0.1 eV, so beside a steep edge they take in its tail.", "The rest of the states lies in shells that aren't named, such as most elements' outer s, or in no orbital, as between the atoms. Most metals' empty p shells aren't projected on, so their neighbours' counts and shares take in part of that weight.", "The d shell of Gd is wide enough to take in part of the neighbours' states, so its weight in the filled states and at the Fermi level can be too high.", "These states are calculated without spin–orbit coupling, which would split Gd 4f.", "The remaining notes are on the crystal's structure and ground state.", "Without a U, r²SCAN can turn an insulating oxide or halide with moments into a metal.", "r²SCAN can choose the wrong magnetic order in a metal."], "caution": "The crystal's structure or ground state is in some doubt; see the notes after the results.", "structure": {"origin_choice": 2, "cell": {"a": 5.789, "c": 10.089}, "sites": [["Gd", "4a", 0, 0.25, 0.125], ["Pd", "8d", 0, 0, 0.5], ["O", "16f", 0.1537, 0.0556, 0.3237]], "relaxed_in": "r²SCAN", "starting_structure": "a calculated one from the Materials Project"}, "values": {"filled_shells": {"Gd 5d": {"electrons_per_atom": 1.1, "centre_eV": -3.66, "lower_mark_eV": -5.8, "upper_mark_eV": -1.0}, "Gd 4f": {"electrons_per_atom": 7.1, "centre_eV": -2.91, "lower_mark_eV": -3.4, "upper_mark_eV": -2.4}, "Pd 4d": {"electrons_per_atom": 8.4, "centre_eV": -2.81, "lower_mark_eV": -5.6, "upper_mark_eV": -0.6}, "O 2p": {"electrons_per_atom": 4.9, "centre_eV": -3.3, "lower_mark_eV": -5.7, "upper_mark_eV": -0.7}}, "states_at_the_fermi_level_per_eV_per_atom": 0.46, "mean_states_per_eV_per_atom_in_ranges_from_the_fermi_level": {"−1.5 to 0 eV": 1.04, "−0.3 to 0 eV": 0.7, "0 to 0.3 eV": 0.25, "0 to 1.5 eV": 0.097}, "shares_at_the_fermi_level_percent": {"Pd 4d": 50, "O 2p": 43, "Gd 5d": 1, "Gd 4f": 1, "the rest": 5}, "states_at_the_fermi_level_per_eV_per_atom_of_its_element": {"Gd 5d": 0.042, "Gd 4f": 0.029, "Pd 4d": 0.79, "O 2p": 0.35}}, "ground_state": {"method": "r²SCAN", "program": "our DFT code", "energy_above_hull_meV_per_atom": 0, "magnetic_order": "antiferromagnetic", "kind_of_order_is_decided_in_this_method": false}, "notes_on_the_results": {"notes": ["Within 1.5 eV of the Fermi level the density of states, per eV and atom and averaged over about 0.1 eV, is highest (1.49) at −1.20 eV. It stays above half of that from −2.03 to −0.73 eV, which reaches beyond those 1.5 eV. Within 1.5 eV of the Fermi level it is lowest (0.000) at +1.20 eV.", "The remaining notes are on the crystal's structure and ground state.", "The magnetic order is undecided, since the lowest states are too close to rank with confidence."]}, "run_times": {"this_property": ["Our DFT code, r²SCAN single point with density of states, 2 runs (14 atoms, 13×13×13 k-mesh for the density of states, spin-polarised): 1.9 min (7×7×7 k-mesh) and 3.8 min (11×11×11 k-mesh) on 16 vCPUs (AMD EPYC)."]}}